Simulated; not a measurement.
{"formula": "LaAs2", "space_group": "P2_1/c", "property": "point defect", "of": {"defect": "Sn on As's site", "site": ["As", "4e", 0.284, 0.6228, 0.4506]}, "method": {"name": "r²SCAN+rVV10 supercell at one k-point, searched from several starting structures in PBEsol, corrected for its size, and set against HSE06's band edges", "program": "VASP 6.6.1, with our DFT code for the band edges and the permittivity, and pydefect 0.10.1 for the correction", "known_error": "Twenty-four acceptors' levels were 0.26 eV from measured ones on average, and mostly too deep; formation energies were 0.5 eV off for Schottky and Frenkel pairs, nearly all in halides, and a like calculation of neutral oxygen vacancies was 0.8 eV off."}, "caution": "Some of these results are doubtful; see the notes after them.", "values": {"host_band_gap_eV": 0.4, "stable_charges": [0, -1], "transition_levels": [{"charges": "0/-1", "above_valence_band_eV": 0.16, "below_conduction_band_eV": 0.24}], "formation_energy_with_fermi_level_at_valence_band_top_eV": {"+1": 1.44, "0": 1.22, "-1": 1.38}, "formation_energy_with_fermi_level_in_mid_gap_eV": 1.18, "growth_for_these_energies": {"favours_the_defect": "most", "chemical_potentials_from_elements_at_0_K_eV": {"Sn": -0.09, "As": -0.09}, "in_equilibrium_with": ["solid LaAs from the Materials Project", "solid SnAs from the Materials Project"]}, "unpaired_electrons": {"0": 1, "-1": 0}, "capture_of_a_carrier": {"charge_before": 0, "captures": "electron", "zero_phonon_line_eV": 0.24, "relaxation_energy_eV": 0.13, "mean_phonon_energy_meV": 15, "huang_rhys_factor": 8.2, "classical_barrier_to_nonradiative_capture_eV": 0.02, "emission_peak_if_radiative_eV": null, "emission_width_at_300_K_eV": null}}, "structure": {"cell": {"a": 4.24, "b": 6.935, "c": 10.683, "beta": 106.6}, "sites": [["La", "4e", 0.0877, 0.1847, 0.361], ["As", "4e", 0.284, 0.6228, 0.4506], ["As", "4e", 0.4649, 0.15, 0.6704]], "relaxed_in": "r²SCAN+rVV10", "starting_structure": "a calculated one from the Materials Project"}, "ground_state": {"method": "r²SCAN+rVV10", "program": "our DFT code", "energy_above_hull_meV_per_atom": 0, "magnetic_order": "none"}, "notes_on_the_results": {"notes": ["Charges from +1 to −1 were calculated, in a supercell of 48 atoms whose images lie 11.0 Å apart. There, at one mean-value k-point, away from Γ, VASP relaxed ten defect structures with PBEsol, and then, with r²SCAN+rVV10, the best at each charge that the defect held. A relaxation stops, often at its first step in the second functional, once it is predicted to gain under 4 meV more in the first or 8 meV in the second, and that gain is counted. One that runs out of steps may have up to 50 meV left. The size correction (after Kumagai and Oba) uses a static permittivity of 19 to 27 by axis. Of two sites it is on the one that is lowest at a charge of −1, by 0.45 eV in PBEsol. Its other charges were started only there, and on another site its levels may differ.", "Aligned by the mean electrostatic potential, HSE06's valence-band top lies 0.06 eV below r²SCAN+rVV10's, and its conduction-band bottom 0.06 eV above r²SCAN+rVV10's, whose gap is 0.28 eV with the supercell's settings. Unless it is said below, a deep level stays put while those edges move, so its depth changes by that edge's shift.", "No positive state was found to be stable in the gap (though the crossing (+1/0) lies only 0.22 eV inside the valence band).", "At a charge of −1, it has 3 As at 2.67 to 3.20 Å and 3 La at 3.19 to 3.25 Å, where As had 3 As at 2.46 to 3.36 Å and 3 La at 3.18 to 3.28 Å. At a charge of 0, with one unpaired electron and 31% of the atoms' spin on one Sn, it has 2 As at 2.63 to 2.70 Å and 1 La at 3.19 Å, where As had 2 As at 2.46 to 2.50 Å and 1 La at 3.22 Å.", "At a charge of 0 the defect can capture an electron from the conduction-band bottom, which frees 0.24 eV. The atoms then move, by 2.4 amu^½ Å in mass-weighted distance, and give 0.13 eV to phonons, so the emission peaks at 0.11 eV. Of that relaxation, 0.02 eV is the correction for the cell's size, mostly for the ions' polarisation beyond it. The motion and its forces are only those within the cell. By the forces that set off that motion, the phonons' mean energy is 15 meV, and so the Huang–Rhys factor is 8.2. That makes the band 0.10 eV wide at half its height in the cold, and 0.19 eV at 300 K. The two states' parabolas cross 0.02 eV up, which is the classical barrier to capture without light. Any error in HSE06's gap passes into these energies. Stiff modes rule the phonons' mean energy, so the Huang–Rhys factor is a lower bound. By these energies so much of what the capture frees goes to phonons that it would hardly give light, so its peak and width are only for information. In our tests in GaN, this method's emission peaks were 0.15 to 0.9 eV too low.", "Much of the conduction-band bottom lies on La, whose 4f levels r²SCAN+rVV10 misplaces, so the defect's levels are less sure than usual.", "At a charge of +1, where it isn't stable, the last carriers may be the band's own, which only so small a cell holds near the defect. Only the nearest neighbours are listed, so longer bonds may be left out.", "The remaining notes are on the crystal's structure and ground state.", "In r²SCAN+rVV10, a gap as narrow as this crystal's is often half the real one, or less."]}, "run_times": {"this_property": ["Our DFT code, r²SCAN single point, 2 runs (12 atoms): 11 s (36 k-points) and 24 s (126 k-points) on 4 vCPUs (AMD EPYC).", "Our DFT code, r²SCAN single point with band energies, 2 runs (12 atoms, 72 k-points): 12 s (bands at 47 k-points) and 20 s (bands at 157 k-points) on 16 vCPUs (AMD EPYC).", "Our DFT code, r²SCAN single point with band energies (12 atoms, 72 k-points, bands at 10 k-points): 15 s on 4 vCPUs (AMD EPYC).", "Our DFT code, HSE06 single point with band energies (12 atoms, 48 k-points, bands at 7 k-points): 5.4 min on 16 vCPUs (Intel Xeon).", "Our DFT code, r²SCAN single point with band energies (12 atoms, 72 k-points, bands at 4 k-points): 26 s on 4 vCPUs (Intel Xeon).", "Our DFT code, r²SCAN DFPT Γ-point phonons, permittivity and Born charges with their ground state (12 atoms, 72 k-points, further k-points of its own for the field's response): 2.4 min on 16 vCPUs (Intel Xeon).", "pydefect, finite-size charge corrections, 11 runs: 2 to 3 s each on 4 vCPUs (AMD EPYC), summing to 23 s.", "Its runs, timed or not, include those on the perfect crystal, and any on an element, but not those behind its hull of competing phases."]}}